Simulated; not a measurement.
{"formula": "BaAs3", "space_group": "C2/m", "property": "dilute substitutional solute", "of": {"solute": "Al"}, "method": {"name": "r²SCAN+rVV10 supercell, relaxed in a fixed cell and corrected for its strain", "program": "dft", "known_error": "In pure non-magnetic metals, plain r²SCAN missed 22 measured heats of solution by 0.13 eV on average and up to 0.5, 32 changes of volume by 0.6 Å³ and up to 3.8, with transition metals' the worst, and 18 bindings with a vacancy by 0.07 eV and up to 0.2, and all three heats at saturation were 0.3 to 0.7 eV too high; no compound was checked."}, "notes": ["One atom of Al took the place of one of As or Ba in a supercell of 48 atoms that repeats every 10.2 Å, and the atoms were relaxed in the fixed cell. Each of three unlike sites was calculated.", "An element's sites are numbered in the order in which the structure lists them."], "caution": "The crystal's structure or ground state is in some doubt; see the notes after the results.", "structure": {"cell": {"a": 10.164, "b": 7.783, "c": 6.046, "beta": 113.39}, "sites": [["Ba", "4i", 0.1634, 0, 0.3371], ["As", "4i", 0.4953, 0, 0.2027], ["As", "8j", 0.1391, 0.2348, 0.8173]], "relaxed_in": "r²SCAN+rVV10", "starting_structure": "a calculated one from the Materials Project"}, "values": {"replaces": "As", "site": ["As", "4i", 0.4953, 0, 0.2027], "heat_of_solution_from_its_element_eV": 0.18, "chemical_potential_of_the_replaced_atom_for_that_heat_from_its_element_eV": -0.2, "heat_of_solution_at_saturation_eV": 1.26, "change_of_volume_Å3_per_solute_atom": 4.2}, "ground_state": {"method": "r²SCAN+rVV10", "program": "dft", "energy_above_hull_meV_per_atom": 0, "magnetic_order": "none"}, "notes_on_the_results": {"notes": ["Its heat of solution on As1 is 0.18 eV, counted from fcc Al (space group Fm-3m). That is for the growth of the host that favours the solute most, with a chemical potential, counted from the element at 0 K, of −0.20 eV for As, in equilibrium with solid BaAs₂ from the Materials Project. The heat would be 0.95 eV on Ba and 1.00 eV on As2, in the growth that favours each. So those differences needn't be site preferences. The Al prefers the site of As1 to that of Ba by 1.26 eV where the host is grown poorest in As, and the site of As1 to that of Ba by 0.60 eV where it is poorest in Ba. At saturation the heat on As1 is 1.26 eV, with chemical potentials, counted from the elements at 0 K, of −1.04 eV for Al and −0.17 eV for As, in equilibrium with solid AlAs from the Materials Project and solid Ba₃Al₃As₅ from the Materials Project. The higher the heat at saturation, the less dissolves.", "With the Al on As1, relaxing moves the nearest atoms: 3 As by between 0.03 Å inwards and 0.12 Å outwards. The Al ends 0.37 Å off the site, and as nearest neighbours has 3 As at 2.43 Å. By the cell's stress and the host's bulk modulus, each atom of Al would swell the crystal by 4.2 Å³, or 15% of a mean atom's volume. This state has no moments, and no run started with one on the solute.", "On Ba the Al would change the volume by −6.9 Å³, ends 1.27 Å off the site, and has 5 As at 2.51 to 2.66 Å. On As2 it would change the volume by +2.4 Å³, and has 2 As at 2.43 to 2.58 Å.", "No site between the atoms was calculated. Each cell was relaxed again after the Al had been pushed 0.3 Å off its place, so that no symmetry could hold it. That gained no more than 0.02 eV. A lower form may still have been missed. Zero-point motion and the entropy of vibrations are left out.", "The remaining notes are on the crystal's structure and ground state.", "Learned potentials relaxed some other structures of this formula and put them higher, and DFT didn't calculate them, so one may still be lower."]}, "run_times": {"this_property": ["Choice of a supercell: 2 s on 16 vCPUs (Intel Xeon).", "r²SCAN+rVV10 single point, 6 runs: from 13 s (8 atoms, 720 k-points) to 3.2 min (48 atoms, 120 k-points) on 16 vCPUs (AMD EPYC), summing to 8.2 min.", "r²SCAN+rVV10 relaxation in a fixed cell, 9 runs (48 atoms, 20 k-points): from 56 s (5 steps) to 3.1 min (8 steps) on 16 vCPUs (AMD EPYC), summing to 15 min.", "Together these used 6.2 vCPU-hours.", "Its runs, timed or not, include those on the perfect crystal, but not any shared ones behind its elements' energies and its competing phases."]}}